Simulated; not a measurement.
{"formula": "BaTaF7", "space_group": "Pa-3", "property": "lattice thermal conductivity", "of": {"temperature_K": 300}, "method": {"name": "the phonons' Boltzmann equation with three-phonon, four-phonon and isotope scattering, and wave-like tunnelling between branches, on forces from r²SCAN", "program": "The DFT code, phono3py 4.13 and FourPhonon 1.3, with our own scripts for the force constants", "known_error": "In our test of r²SCAN near 300 K on 7 crystals with such strongly damped phonons, it was typically a factor of 1.4 from the measured value, and mostly too low."}, "notes": ["The crystal is taken as perfectly ordered, and any mixing of its elements on one kind of site, as in a solid solution, would usually lower the conductivity, and greatly if their masses differ widely.", "The conductivity is a mean over directions, for the perfect lattice as it is at 0 K, whether or not that survives to this temperature.", "The force constants were fitted to the forces in 20 randomly displaced supercells, with Born charges found by perturbation theory with r²SCAN.", "The strongest bonds set the cubic forces' share, which says little of a loosely held atom.", "The carriers' medians are weighted by the heat that each mode carries, and that of the free path needn't be the product of the other two. These medians follow whichever modes still carry the heat, so more scattering can raise them.", "Branches are counted from the lowest at each wavevector.", "The phonons' mesh has 125 wavevectors, and a listed mode's share of the heat is that of all its equivalent wavevectors together. The modes nearest Γ also stand for the longer waves that the mesh misses, so their shares, and those of the lowest frequencies, depend on the mesh. The four-phonon rates are sampled at random, so the lifetime and share of a mode that is scattered mostly that way can be far off.", "Tunnelling between branches is in the conductivity, and is left out of the shares of the heat and of the medians.", "An element's sites are numbered in the order in which the structure lists them.", "Wavevectors q are in the reciprocal axes of the conventional cell.", "The values leave out spin–orbit coupling.", "The remaining notes are on the crystal's structure and ground state.", "The gap of a halide in r²SCAN is typically 25 to 35% too narrow, by our tests."], "caution": "Some of these results are doubtful; see the notes after them.", "structure": {"cell": {"a": 9.908}, "sites": [["Ba", "4a", 0, 0, 0], ["Ba", "4b", 0.5, 0.5, 0.5], ["Ta", "8c", 0.2234, 0.2234, 0.2234], ["F", "8c", 0.3358, 0.3358, 0.3358], ["F", "24d", 0.0529, 0.1178, 0.2561], ["F", "24d", 0.1008, 0.1348, 0.7747]], "relaxed_in": "r²SCAN", "starting_structure": "a calculated one from the Materials Project"}, "values": {"conductivity_W_per_m_K": 0.87, "isotopically_pure_conductivity_W_per_m_K": 0.87, "conductivity_in_100_nm_grains_W_per_m_K": 0.8, "frequency_below_which_heat_is_carried_in_100_nm_grains_cm-1": {"50%": 34, "90%": 132}, "percent_of_heat_by_the_lowest_three_branches_in_100_nm_grains": 64, "lattice_thermal_diffusivity_mm2_per_s": 0.34, "isochoric_heat_capacity_MJ_per_m3_K": 2.55, "heat_carriers": {"median_free_path_nm": 11, "median_speed_km_per_s": 1.7, "median_lifetime_ps": 5.1, "percent_of_heat_capacity_that_carries_half_the_heat": 0.45}, "frequency_below_which_heat_is_carried_cm-1": {"50%": 32, "90%": 117}, "percent_of_heat_by_frequency_cm-1": {"0 to 50": 75, "50 to 100": 14, "100 to 150": 4, "150 to 200": 0, "200 to 250": 0, "250 to 300": 1, "300 to 350": 1, "over 350": 4}, "percent_of_heat_by_branch": {"1": 26, "2": 19, "3": 23, "4": 3, "5": 2, "6": 1, "7 to 216": 26}, "modes_that_carry_the_most_heat": [{"branch": 3, "at": "q = (1/5, 0, 0)", "equivalent_wavevectors": 6, "frequency_cm-1": 23, "speed_km_per_s": 3.4, "lifetime_ps": 12, "percent_of_heat": 10.6}, {"branch": 3, "at": "q = (1/5, 1/5, 0)", "equivalent_wavevectors": 12, "frequency_cm-1": 35, "speed_km_per_s": 3.3, "lifetime_ps": 5.1, "percent_of_heat": 7.1}, {"branch": 1, "at": "q = (1/5, 1/5, 0)", "equivalent_wavevectors": 12, "frequency_cm-1": 16, "speed_km_per_s": 1.7, "lifetime_ps": 17, "percent_of_heat": 6.2}, {"branch": 1, "at": "q = (1/5, 0, 0)", "equivalent_wavevectors": 6, "frequency_cm-1": 15, "speed_km_per_s": 2.2, "lifetime_ps": 14, "percent_of_heat": 5.3}, {"branch": 2, "at": "q = (1/5, 1/5, 0)", "equivalent_wavevectors": 12, "frequency_cm-1": 21, "speed_km_per_s": 2.1, "lifetime_ps": 8.5, "percent_of_heat": 4.8}, {"branch": 2, "at": "q = (1/5, 0, 0)", "equivalent_wavevectors": 6, "frequency_cm-1": 15, "speed_km_per_s": 2.2, "lifetime_ps": 13, "percent_of_heat": 4.7}, {"branch": 1, "at": "q = (2/5, 1/5, 1/5)", "equivalent_wavevectors": 24, "frequency_cm-1": 30, "speed_km_per_s": 1.7, "lifetime_ps": 6.0, "percent_of_heat": 3.3}, {"branch": 3, "at": "q = (1/5, 1/5, 1/5)", "equivalent_wavevectors": 8, "frequency_cm-1": 43, "speed_km_per_s": 3.0, "lifetime_ps": 3.9, "percent_of_heat": 2.6}], "heat_capacity_weighted_anharmonic_linewidth_percent_of_frequency": 4.1, "cubic_forces_at_classical_thermal_displacements_percent_of_harmonic": 16, "four_phonon_percent_of_heat_carrying_phonons_scattering": 17, "tunnelling_percent_of_conductivity": 43}, "ground_state": {"method": "r²SCAN", "program": "dft", "energy_above_hull_meV_per_atom": 0, "magnetic_order": "none"}, "notes_on_the_results": {"notes": ["The conductivity would be 13% higher without four-phonon scattering, and unchanged in the relaxation-time approximation.", "Our own correction for the longest sound waves, which phono3py's mesh samples poorly, gives 10% of the conductivity.", "The grains' walls are taken to scatter every phonon. The conductivity in grains includes 0.37 W/(m K) of tunnelling, which was calculated again with the walls' scattering added to the modes' widths.", "Tunnelling isn't calculated again for the mean values without four-phonon scattering and with one isotope of each element, but is held at 0.37 W/(m K).", "By the fitted force constants, the lowest optical mode at Γ is 42 cm⁻¹, with 44% of its kinetic energy on Ba (28% on Ba2 and 17% on Ba1), 34% on F (16% on F2 and 16% on F3) and 22% on Ta; and the lowest mode of the waves that double the cell, at X, is 35 cm⁻¹, moving the atoms mostly across the wavevector, with 40% of its kinetic energy on Ta, 34% on F (16% on F3 and 12% on F2) and 25% on Ba (16% on Ba1). Under 40 cm⁻¹ the fit can be off by tens of cm⁻¹, and can hide a weak instability. A mode can be low because its atoms are heavy, so these shares needn't show which atom is held most loosely.", "At 300 K its phonons are strongly damped. Heat then also shifts their frequencies, which is left out, and can change the value by a third or more.", "A separate calculation of its harmonic spectrum, by frozen waves, found no imaginary mode at its own wavevectors.", "The remaining notes are on the crystal's structure and ground state.", "Learned potentials relaxed some other structures of this formula and put them higher, and DFT didn't calculate them, so one may still be lower."]}, "run_times": {"this_property": ["Drawing of randomly displaced supercells: 6 s on 4 vCPUs (Intel Xeon).", "r²SCAN single point, 24 runs: from 21 s (216 atoms, 2 k-points) to 1.8 min (360 atoms, 2 k-points) on 16 vCPUs (AMD EPYC), summing to 21 min.", "r²SCAN DFPT permittivity and Born charges with their ground state (72 atoms, 3×3×3 k-mesh, further k-points of its own for the field's response): 47 s on 16 vCPUs (AMD EPYC).", "phono3py and FourPhonon, phonon Boltzmann transport with three-phonon scattering and randomly sampled four-phonon processes, after a fit of force constants to given forces (72 atoms, 125 three-phonon q-points): 7.6 min on 32 vCPUs (AMD EPYC).", "Together these used 9.9 vCPU-hours."]}}